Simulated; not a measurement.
{"formula": "Mg6NiSn", "space_group": "P4_2cm", "property": "relaxed structure and formation energy", "method": {"name": "r²SCAN", "program": "dft", "known_error": "On alloys and other crystals with few anions or none in our tests, it missed measured formation enthalpies by 0.05 eV per atom and volumes by 1.5% on average. Its competing phases and elements may have used any of our builds. Put on one zero, their energies agreed within 0.13 meV per atom in nine of ten, but about one magnetic run in fifty ended in another state."}, "notes": ["A learned potential took the relaxation's first steps, and DFT finished it. No distortion of lower symmetry was looked for, except any that an order of spins or orbitals brings, so the crystal may be unstable against one.", "The values with spin–orbit coupling rest on a further run, with no atom moved. All the others leave it out.", "The hull is built from a list of measured and predicted phases of these elements, in the same method. Most of those were relaxed by a learned potential and then loosely by DFT, which in a few left the potential's cell as it was.", "In our tests the cohesive energies of 22 transition metals missed by 0.4 eV per atom on average, and a compound carries its elements' errors in proportion.", "The states at the Fermi level are averaged over about 0.1 eV.", "A label such as Mg1 counts that element's sites, in the structure's order.", "The formation energy is relative to hcp Mg, ferromagnetic fcc Ni and grey Sn.", "The relaxed crystal is itself among the listed phases, one from the Materials Project.", "r²SCAN puts grey tin, the reference for Sn, about 0.1 eV per atom too far below white tin, the metal (against the real difference in Mehl et al., arXiv:2010.07168). So a metal's formation energy can be about 0.1 eV too high for each Sn atom, as our fit to measured intermetallics also finds, with a wide scatter. That changes its energy above the hull only where elemental Sn is a competing phase."], "structure": {"cell": {"a": 9.869, "c": 6.843}, "sites": [["Mg", "2a", 0, 0, 0], ["Mg", "2b", 0.5, 0.5, 0.0251], ["Mg", "4d", 0.2201, 0.2201, 0.1697], ["Mg", "8e", 0.0344, 0.3505, 0.4745], ["Mg", "8e", 0.2397, 0.4805, 0.7693], ["Ni", "4d", 0.3089, 0.3089, 0.4918], ["Sn", "4d", 0.172, 0.172, 0.7586]], "relaxed_in": "r²SCAN", "before_relaxation": {"source": "a calculated one from the Materials Project", "space_group": "P4_2cm", "cell": {"a": 9.954, "c": 6.905}, "sites": [["Mg", "2a", 0, 0, 0], ["Mg", "2b", 0.5, 0.5, 0.0296], ["Mg", "4d", 0.2257, 0.2257, 0.1624], ["Mg", "8e", 0.0361, 0.3465, 0.4702], ["Mg", "8e", 0.2392, 0.4768, 0.7732], ["Ni", "4d", 0.3095, 0.3095, 0.4903], ["Sn", "4d", 0.1715, 0.1715, 0.758]]}}, "values": {"formation_energy_eV_per_atom": -0.121, "energy_above_hull_meV_per_atom": 23, "cohesive_energy_eV_per_atom": 2.39, "band_gap_eV": 0.0, "states_at_fermi_level_per_eV_per_atom": 0.25, "unenhanced_sommerfeld_coefficient_mJ_per_K2_per_mol_of_atoms": 0.6, "density_g_per_cm3": 3.22, "volume_Å3_per_atom": 20.83, "magnetic_order": "none", "formation_energy_with_spin_orbit_eV_per_atom": -0.121, "band_gap_with_spin_orbit_eV": 0.0, "states_at_fermi_level_with_spin_orbit_per_eV_per_atom": 0.25, "dimensions_of_bonding": 3, "is_polar": true, "nearest_neighbours_Å": {"Mg–Ni": 2.53, "Ni–Sn": 2.64, "Mg–Sn": 2.89}, "neighbours": {"Mg1": "4 Sn (2 at 2.91 and 2 at 2.98 Å) and 8 Mg (2 at 3.28, 2 at 3.42 and 4 at 3.48 Å)", "Mg2": "2 Ni at 2.68 Å (170° apart) and 10 Mg (4 at 3.07, 4 at 3.11 and 2 at 3.42 Å) [distorted cuboctahedron]", "Mg3": "1 Ni at 2.53 Å, 1 Sn at 2.89 Å and 7 Mg at 3.04 to 3.28 Å", "Mg4": "1 Ni at 2.74 Å, 2 Sn at 2.95 and 3.07 Å and 9 Mg at 2.98 to 3.49 Å", "Mg5": "2 Ni at 2.63 and 2.67 Å (148° apart), 9 Mg at 2.98 to 3.44 Å and 1 Sn at 3.12 Å", "Ni": "8 Mg at 2.53 to 2.74 Å and 1 Sn at 2.64 Å", "Sn": "1 Ni at 2.64 Å and 9 Mg at 2.89 to 3.12 Å"}, "lowest_mixture_of_other_formulas": [{"formula": "Mg2Ni", "space_group": "P6_222", "share_of_atoms": 0.375, "formation_energy_eV_per_atom": -0.123, "structure_is_from": "the Materials Project"}, {"formula": "Mg2Sn", "space_group": "Fm-3m", "share_of_atoms": 0.375, "formation_energy_eV_per_atom": -0.26, "structure_is_from": "the Materials Project"}, {"formula": "Mg", "share_of_atoms": 0.25}], "energy_above_that_mixture_meV_per_atom": 23}, "notes_on_the_results": {"notes": ["Learned potentials relaxed some other structures of this formula and put them higher, and DFT didn't calculate them. The nearest is in space group Amm2, and is estimated to lie about 125 meV per atom higher.", "No lower state came from starting with parallel or opposed spins."]}, "run_times": {"relaxation_and_ground_state": ["The learned potential PET-OMat, first guess at the structure, which DFT may not use (32 atoms): 9 s on 4 vCPUs (Intel Xeon).", "r²SCAN single point, 3 runs (32 atoms): from 64 s (48 k-points, light settings) to 2.2 min (54 k-points, light settings) on 4 vCPUs (Intel Xeon), summing to 5.0 min.", "r²SCAN single point, 8 runs: from 20 s (32 atoms, 128 k-points) to 87 s (64 atoms, 3×3×3 k-mesh, spin-polarised, light settings) on 16 vCPUs, summing to 7.2 min.", "r²SCAN relaxation (32 atoms, 54 k-points, 4 steps): 22 s on 16 vCPUs (Intel Xeon).", "r²SCAN single point with band energies (32 atoms, 72 k-points, bands at 60 k-points): 52 s on 16 vCPUs (Intel Xeon).", "r²SCAN single point with density of states (32 atoms, 45 k-points, 360-point k-mesh for the density of states): 64 s on 16 vCPUs (Intel Xeon).", "r²SCAN+SOC single point with density of states (32 atoms, 45 k-points, 360-point k-mesh for the density of states): 3.9 min on 16 vCPUs (Intel Xeon).", "Together these used 3.9 vCPU-hours."]}}